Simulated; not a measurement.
{"step": "Ru(cymene)(chd)* → Ru(chd)* + cymene*", "abbreviations": {"cymene": "p-cymene, C10H14", "chd": "1,3-cyclohexadiene, C6H8"}, "face": "Ru(10-15)", "about": "Part of a network of reactions for the thermal atomic layer deposition of Ru on itself. The slab was cut from the crystal at rev-vdW-DF2's lattice (a = 2.711, c = 4.276 Å), and is 7.2 Å thick, with its lowest 50% of atoms held. It has narrow (0001) terraces, between steps of both close-packed sorts. In rev-vdW-DF2's tests of this slab with Cl, CO and an adatom, a finer k-mesh than the energies' moved an energy of adsorption by up to 0.01 eV (0.6%), a wider cell (where the site was the same) by 0.01 eV (0.6%), and more held layers by 0.13 eV (7.0%), where the percentages are of those energies' mean size.", "method": "Plane-wave PAW DFT in our DFT code. rev-vdW-DF2 made the structures and vibrations, from starts that learned potentials proposed, and r²SCAN+rVV10, optB88-vdW and RPBE are single points on those structures. optB88-vdW is close kin to rev-vdW-DF2, so their agreement shows little, and RPBE has no dispersion, so it binds large fragments too weakly. A star marks what is adsorbed. Each fragment is alone in its cell on a clean face, where a film that grows is crowded and rough. Energies are electronic, with no zero-point energy unless they say so. The slab is Ru100, with its lowest 50 atoms held, in a cell of 1.69 nm² by 25 Å, with a dipole correction. Its k-mesh is 2×2 shifted for structures and 2×2 shifted for energies, which are extrapolated from a Gaussian smearing of 0.2 eV. Each energy had a search for lower electronic states. rev-vdW-DF2's also tested for a magnet, and the other methods have spin only where it found one. Wavenumbers are with the slab held still, so by the reduced mass the stretch of a bond to one of its atoms is too low, by up to about half where that atom is much the lighter. Reactants and products are each at their lowest found, and apart, from runs that aren't among those timed here. For a metal complex that any cycle doses, a whole silane, H2, O2, O3 and N2O, that is only among the forms in which it lands from the gas. Free molecules and solids were relaxed in rev-vdW-DF2 too, in cells and meshes of their own, and each method has one cutoff for them and the slab. Atoms count as bonded within 1.22 times the sum of their covalent radii plus 0.1 Å, and hollows of different stacking aren't told apart.", "search": "The learned potential PET-MAD began 32 scans, and refined the lowest, which it also tried at 24 other places. Another learned potential climbed from 32 copies of the lowest tops. A second search began from a low pose of Ru(cymene)(chd)* that DFT had relaxed. DFT tried 3 of the lowest paths, and a lower one may exist. Moves between sites and conformers are taken to be faster than the step. One calculator jumped between all these structures, which is the likely cause of any warning on its trajectory's energy.", "known_errors": ["Against 15 barriers of small molecules on Ru, Rh, Ir and NiAl, derived from measurements (three are those of functionals that match molecular beams, one of them RPBE), the mean absolute error was 0.41 eV (46% of the mean size) in rev-vdW-DF2, 0.50 (55%) in r²SCAN+rVV10, 0.35 (39%) in optB88-vdW and 0.16 (18%) in RPBE. On average rev-vdW-DF2 put the 7 from the gas 0.56 eV (77%) too low, the 5 splittings on the surface 0.29 eV (31%) too low and the 3 recombinations 0.28 eV (22%) too high. In rev-vdW-DF2, 29 differences between them of over 0.2 eV (0.87 on average) were 58% off, and 86% had the right sign. So rev-vdW-DF2 missed our pass mark (0.2 eV and 25%, with differences under 50% off and 85% right in sign). RPBE met it. Trends between faces are barely tested. No measured case had a halogen, a precursor or a large ligand, or was on Mo or a silicide.", "In all 26 whole reactions that were checked against tabulated enthalpies (of metal halides, carbonyls and RuO₄), all four methods put the way from the gaseous precursor to the film too far uphill, by a mean 1.6 to 1.9 eV a molecule (47% to 57% of the mean size). Their spread doesn't show this error, and how it's shared among the steps is unknown.", "A random 162 steps were searched again on PET-MAD alone, about three times as hard and from another seed. In rev-vdW-DF2 its top was over 0.1 eV lower (about 14% of a typical barrier) in 24, and that much higher in 11. Only 10 of the lower ones were converged saddles that lead to the products, and those were at most 0.5 eV lower.", "As a test of the program alone, VASP made r²SCAN+rVV10 single points on the same structures for 1099 steps of smaller fragments without spin. Its barriers differed from our DFT code's by a mean 0.004 eV (0.6% of their mean size), and by at most 0.03."], "outcome": "The top is a saddle that was converged on DFT's forces, with a negative curvature along its mode. DFT relaxations from its two sides gave the structures before and after it. Those could stop at 0.05 eV/Å, so either may be a shelf and no true minimum.", "top_above_the_reactants_eV": {"r²SCAN+rVV10": 0.67, "optB88-vdW": 0.67, "RPBE": 0.78}, "top_above_the_free_molecule_eV": {"rev-vdW-DF2": -5.01, "r²SCAN+rVV10": -5.73, "optB88-vdW": -4.84, "RPBE": -1.27, "range": "4.46 eV, 106% of their mean size (0.89 eV without RPBE)", "signs": "agree"}, "reaction_energy_eV": {"rev-vdW-DF2": -0.59, "r²SCAN+rVV10": -0.72, "optB88-vdW": -0.57, "RPBE": -0.88, "range": "0.31 eV, 45% of their mean size (0.15 eV without RPBE)", "signs": "agree"}, "rates": {"about": "By transition-state theory, at kT/h over the highest in free energy of the top and the two sides, with no tunnelling, diffusion or count of equivalent paths. Where two fragments meet, a constant is per site, and is to be multiplied by both coverages. The adsorbate's atoms vibrate harmonically on a rigid slab, with imaginary modes and those under 50 cm⁻¹ raised to that, which understates the entropy of what is loosely bound.", "°C": [200, 300, 400], "forward": {"rev-vdW-DF2_zero_point_change_to_the_top_eV": -0.06, "rev-vdW-DF2_prefactor_over_the_top_at_300_°C_per_s": "3.4e+12", "log10_rate_constant_per_s": {"rev-vdW-DF2": [6.1, 7.2, 8.1], "r²SCAN+rVV10": [6.0, 7.1, 8.0], "optB88-vdW": [6.0, 7.2, 8.0], "RPBE": [4.8, 6.2, 7.2], "range": [1.3, 1.0, 0.9], "range_without_RPBE": [0.1, 0.1, 0.1]}}, "backward": {"rev-vdW-DF2_zero_point_change_to_the_top_eV": -0.08, "rev-vdW-DF2_prefactor_over_the_top_at_300_°C_per_s": "3.3e+12", "log10_rate_constant_per_s": {"rev-vdW-DF2": [0.0, 2.2, 3.8], "r²SCAN+rVV10": [-1.6, 0.9, 2.7], "optB88-vdW": [0.1, 2.3, 3.9], "RPBE": [-4.3, -1.3, 0.8], "range": [4.4, 3.6, 3.1], "range_without_RPBE": [1.7, 1.4, 1.2]}}, "from_the_gas": {"about": "Of an ideal gas that is trapped at every collision, and then either leaves or takes this step, on 15 sites a nm².", "collisions_per_site_and_s_at_10_Pa": [4500.0, 4100.0, 3800.0], "log10_chance_per_collision": {"rev-vdW-DF2": [0.0, 0.0, 0.0], "r²SCAN+rVV10": [0.0, 0.0, 0.0], "optB88-vdW": [0.0, 0.0, 0.0], "RPBE": [0.0, 0.0, 0.0], "range": [0.0, 0.0, 0.0], "range_without_RPBE": [0.0, 0.0, 0.0]}}}, "in_rev-vdW-DF2": {"apart": {"Ru(cymene)(chd)*": "Ru to 5 Ru; C to 1 Ru (×8); C to 2 Ru", "Ru(chd)*": "Ru to 5 Ru; C to 1 Ru; C to 2 Ru", "cymene*": "C to 1 Ru (×6); H to 1 Ru"}, "along_the_path": {"before": {"eV_against_the_top_on_the_structures_mesh": -0.63, "parting_Ru1–C22_Å": 2.21, "bonded": "Ru to 5 Ru; C to 1 Ru (×8); C to 2 Ru"}, "top": {"eV_against_the_top_on_the_structures_mesh": 0.0, "parting_Ru1–C22_Å": 3.11, "bonded": "Ru to 5 Ru; C to 1 Ru (×7); H to 1 Ru; C to 2 Ru (×2)"}, "after": {"eV_against_the_top_on_the_structures_mesh": -0.08, "parting_Ru1–C22_Å": 3.35, "bonded": "Ru to 5 Ru; C to 1 Ru (×9); H to 1 Ru; C to 2 Ru"}}, "at_the_top": {"bonds_to_the_slab_Å": {"Ru1–Ru(s)": [2.47, 2.49, 2.5, 2.63, 2.72], "C6–Ru(s)": [2.26], "C7–Ru(s)": [2.41], "C9–Ru(s)": [2.22], "C11–Ru(s)": [2.36], "H13–Ru(s)": [1.91], "C22–Ru(s)": [2.17], "C24–Ru(s)": [2.34, 2.5], "C26–Ru(s)": [2.23], "C28–Ru(s)": [2.37, 2.49], "C30–Ru(s)": [2.15]}, "own_bonds_Å": {"C2–C6": 1.51, "C6–C7": 1.43, "C7–C9": 1.45, "C9–C11": 1.47, "C11–C12": 1.52, "C12–H13": 1.16, "C12–C14": 1.53, "C12–C18": 1.54, "C11–C22": 1.43, "C6–C24": 1.47, "C22–C24": 1.46, "C26–C28": 1.45, "C28–C30": 1.45, "C30–C32": 1.53, "C32–C35": 1.53, "Ru1–C38": 2.14, "C26–C38": 1.5, "C35–C38": 1.53}, "bader_charge_e": -0.87, "bader_charges_e": {"Ru1": 0.13, "C2": 0.02, "C6": -0.07, "C7": -0.1, "C9": -0.12, "C11": -0.1, "C12": 0.02, "C14": 0.01, "C18": 0.03, "C22": -0.13, "C24": -0.15, "C26": -0.15, "C28": -0.15, "C30": -0.14, "C32": 0.04, "C35": 0.03, "C38": -0.2}, "work_function_eV": {"clean": 4.87, "with_it": 3.76}, "d_band_centre_of_the_bonded_atoms_when_clean_eV": -1.44, "largest_move_of_a_slab_atom_Å": 0.19, "wavenumbers_cm-1": "53i 48 69 89 99 106 118 123 131 153 172 181 193 197 201 206 233 239 259 278 280 285 338 347 358 381 408 417 449 481 482 494 510 532 559 611 652 694 712 712 724 759 766 803 823 843 846 848 869 879 901 902 929 939 949 961 996 1006 1019 1033 1036 1056 1083 1095 1102 1123 1126 1134 1146 1167 1215 1233 1236 1272 1272 1291 1306 1308 1337 1344 1345 1356 1367 1372 1390 1398 1402 1410 1415 1426 1431 1433 1443 1446 1486 2222 2710 2796 2855 2864 2881 2895 2922 2929 2935 2936 2939 2945 2962 2983 2989 3006 3012 3022 3030 3033 3051", "structure_Å": "Ru1 0.00 0.00 0.53; C2 5.30 1.34 2.06; H3 6.22 1.83 1.70; H4 5.37 0.27 1.81; H5 5.27 1.43 3.17; C6 4.07 1.98 1.47; C7 4.05 3.39 1.25; H8 5.01 3.92 1.30; C9 2.86 4.20 1.36; H10 3.03 5.25 1.65; C11 1.62 3.56 1.83; C12 0.53 4.43 2.42; H13 0.20 5.27 1.69; C14 -0.74 3.69 2.86; H15 -1.53 4.41 3.08; H16 -0.55 3.11 3.78; H17 -1.11 3.02 2.07; C18 1.07 5.30 3.58; H19 0.26 5.93 3.98; H20 1.45 4.65 4.38; H21 1.88 5.97 3.25; C22 1.63 2.15 2.08; H23 0.84 1.71 2.69; C24 2.78 1.33 1.75; H25 2.83 0.36 2.27; C26 -3.04 -0.74 1.84; H27 -3.65 0.05 2.31; C28 -3.49 -2.10 2.03; H29 -4.51 -2.26 2.40; C30 -2.56 -3.20 2.11; H31 -2.97 -4.11 2.57; C32 -1.09 -2.93 2.45; H33 -0.78 -3.59 3.28; H34 -0.42 -3.20 1.60; C35 -0.83 -1.47 2.82; H36 -1.17 -1.29 3.86; H37 0.26 -1.29 2.83; C38 -1.56 -0.47 1.91; H39 -1.42 0.58 2.28; Ru(s) -0.60 1.28 -1.51; Ru(s) 0.79 -1.24 -1.48; Ru(s) -1.90 -1.06 -0.70; Ru(s) 1.30 2.21 -0.07; Ru(s) 2.65 -0.14 -0.07; Ru(s) 3.97 2.09 -0.79; Ru(s) 2.66 4.49 -0.84; Ru(s) 0.09 4.69 -0.13; Ru(s) -4.33 -0.88 0.03; Ru(s) -3.11 -3.32 0.03"}}, "notes": ["Whatever has over nine atoms other than H is in a wider cell than the rest. Each energy is taken against its own cell's clean slab."], "doubts": ["Some of these results are doubtful; see the notes after them."], "notes_on_the_results": {"doubts": ["Ru(cymene)(chd)* has a ring that lies on the slab, and holds its Ru by only one carbon, so it's well on the way to splitting."]}, "run_times": ["a search for a fragment's poses with the learned potential PET-MAD (139 atoms): 2,611 s on 16 vCPUs (AMD EPYC).", "a search for a step's saddles with the learned potential PET-MAD, 2 runs (139 atoms): 2,346 to 3,144 s each on 16 vCPUs (AMD EPYC, Intel Xeon).", "rev-vdW-DF2 search for a saddle and its ends in our DFT code, with the learned potential PET-MAD choosing the steps, 3 runs (139 atoms): 1,547 to 15,592 s each on 16 vCPUs (AMD EPYC, Intel Xeon).", "rev-vdW-DF2 relaxation of a slab in our DFT code (100 atoms): 60 s on 16 vCPUs (AMD EPYC).", "rev-vdW-DF2 single point on a slab in our DFT code, with a search for lower electronic states, 3 runs (100 to 139 atoms): 44 to 822 s each on 16 vCPUs (AMD EPYC).", "r²SCAN+rVV10 single point on a slab in our DFT code, with a search for lower electronic states, 2 runs (100 to 139 atoms): 226 to 302 s each on 16 vCPUs (AMD EPYC).", "optB88-vdW single point on a slab in our DFT code, with a search for lower electronic states, 2 runs (100 to 139 atoms): 54 to 230 s each on 16 vCPUs (AMD EPYC, Intel Xeon).", "RPBE single point on a slab in our DFT code, with a search for lower electronic states, 2 runs (100 to 139 atoms): 59 to 69 s each on 16 vCPUs (AMD EPYC, Intel Xeon).", "searches for saddles and their ends with a learned potential, and not DFT (139 atoms): 41 s on one shared H100.", "rev-vdW-DF2 force constants of an adsorbate by finite differences in our DFT code, 7 runs (139 atoms): 1,462 to 3,945 s each on 16 vCPUs (AMD EPYC, Intel Xeon)."]}